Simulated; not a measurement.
{"material": "amorphous Si₇₉Al₂₁ oxynitride with 14% N", "family": "silicate, aluminate and oxynitride glasses", "design": {"Al": 21, "Mg": 0, "Sr": 0, "La": 0, "Y": 0, "Sc": 0, "Ta": 0, "Ti": 0, "nitrogen": 14}, "nominal_atomic_percent": {"Si": 28.51, "Al": 7.58, "O": 54.97, "N": 8.95}, "method": "A learned potential (a NEP fitted to r²SCAN) cooled 16 melts of about 399 atoms from 4032 K at 7 K/ps in LAMMPS. Anions were kept from pairing in the melts, and any percentage of N in the name is of the anions. The densities and neighbours are the potential's, at 300 K, over the 16 that stayed amorphous. The mean coordination counts the anions around a cation, which lie within 2.4 Å of Al and 2.1 Å of Si, or 0.1 Å more for nitrogen. The neighbours are counted in the same way. The rest are means over small cells, which the potential quenched faster. r²SCAN in the DFT code relaxed the atoms without spin, in a cell whose volume the potential had set, and HSE06 was run on the result. A gap lies between a cell's highest filled and lowest empty levels at Γ, so tail and defect states count. The formation energy is from the elements' crystals and O₂ and N₂ molecules, with no correction. The quench is many orders of magnitude faster than any real melt's, and the glass has no hydrogen or pores, so a deposited film may be denser or lighter. This composition may crystallise, unmix or lose nitrogen when it is really melted.", "check_against_measurements": {"summary": "This method's density was compared with 56 measurements on bulk silicate, aluminate and oxynitride glasses, of which 23 were new after the potential's last refit. It was 4% low on average and 11% low at worst, in the only glass with Ta, and a change between two glasses was off by 3.7% (root mean square). Only one glass had Ti, and every one with nitrogen also had Mg, Sr, Sc, Y or La. The number density is the same quantity over the known mean mass, so it has the same errors. No deposited film was compared, and nor was any gap, formation energy or coordination number.", "properties": {"density": {"bar": "met", "least_change_taken_as_resolved": "8%"}, "number density": {"bar": "met", "least_change_taken_as_resolved": "8%"}}}, "density_g_per_cm3": {"mean": 2.443, "standard_error": 0.018}, "atoms_per_nm3": {"mean": 73.205, "standard_error": 0.537}, "mean_coordination": {"mean": 4.022, "standard_error": 0.005}, "formation_energy_ev_per_atom": {"mean": -2.624, "standard_error": 0.01}, "r2scan_gap_ev": {"mean": 4.011, "standard_error": 0.283}, "hse06_gap_ev": {"mean": 4.992, "standard_error": 0.297}, "each_glass_density_g_per_cm3": [2.273, 2.427, 2.544, 2.44, 2.359, 2.47, 2.502, 2.436, 2.356, 2.448, 2.51, 2.398, 2.514, 2.526, 2.432, 2.456], "neighbours": {"Al": {"O": {"number": 3.399, "distance_angstrom": 1.81}, "N": {"number": 0.719, "distance_angstrom": 1.88}}, "Si": {"O": {"number": 3.235, "distance_angstrom": 1.633}, "N": {"number": 0.762, "distance_angstrom": 1.728}}}, "small_cells": {"asked": 6, "relaxed": 6, "with_hse06": 6, "whose_relaxation_ended_early": 0, "with_crystalline_order": 0}, "run_times": ["a learned potential's quench at 7 K/ps in LAMMPS, 4 melts to a run, 4 runs (399 atoms): 4,101 to 4,841 s each on 4 vCPUs (AMD EPYC).", "a learned potential's quench of 6 small cells in LAMMPS (83 atoms): 372 s on 4 vCPUs (AMD EPYC).", "r²SCAN relaxation, 6 runs (78 to 83 atoms): 25 to 75 s each on 16 vCPUs (AMD EPYC, Intel Xeon).", "r²SCAN single point, 6 runs (78 to 83 atoms): 6 to 17 s each on 16 vCPUs (AMD EPYC, Intel Xeon).", "HSE06 single point, 6 runs (78 to 83 atoms): 13 to 30 s each on 16 vCPUs (AMD EPYC, Intel Xeon)."]}